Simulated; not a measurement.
{"formula": "BaMgHF3", "space_group": "Cmcm", "property": "band gap", "method": {"name": "HSE06, without phonons or spin–orbit coupling, but for the values that name the coupling", "program": "dft"}, "notes": ["HSE06's band edges were sought on its k-mesh, at points where the ground state's bands lie at or near their edges, and where its own levels pointed to a narrower gap. So a place that symmetry doesn't fix is usually taken from those bands, and is only rough.", "Coordinates of k are in the reciprocal axes of the conventional cell."], "structure": {"cell": {"a": 4.179, "b": 14.165, "c": 5.725}, "sites": [["Ba", "4c", 0, 0.355, 0.25], ["Mg", "4c", 0, 0.0875, 0.25], ["H", "4a", 0, 0, 0], ["F", "4c", 0, 0.5819, 0.25], ["F", "8f", 0, 0.1854, 0.0129]], "relaxed_in": "r²SCAN", "starting_structure": "a calculated one, made by putting other elements into a structure from the Materials Project or the Crystallography Open Database and relaxing it with the learned potential PET-OMat"}, "values": {"band_gap_eV": 6.06, "gap_type": "indirect", "valence_top_at": "Γ", "conduction_bottom_at": "near k = (0.33, 1, 0)", "least_direct_gap_eV": 6.2, "least_direct_gap_at": "near k = (0.22, 1, 0)", "band_gap_with_spin_orbit_eV": 6.06}, "ground_state": {"method": "r²SCAN", "program": "dft", "energy_above_hull_meV_per_atom": 23, "band_gap_eV": 5.34, "magnetic_order": "none"}, "notes_on_the_results": {"notes": ["Spin–orbit coupling doesn't change the gap in r²SCAN on this structure, and so is taken not to change HSE06's."], "on_the_method": {"known_error": "In our tests on 19 halides to which it gave over 6 eV, HSE06 was 2 eV narrower than the measured gap on average."}}, "run_times": {"this_property": ["HSE06 single point with band energies (12 atoms, 36 k-points, bands at 2 k-points): 10 s on 16 vCPUs (Intel Xeon).", "r²SCAN+SOC single point with band energies (12 atoms, 48 k-points, with a search for the band edges over many further k-points): 11 s on 16 vCPUs (Intel Xeon).", "Together these used 5.6 vCPU-minutes.", "Of these, the runs added for a study of the band edges with spin–orbit coupling (methods run: r²SCAN+SOC) used 2.9 vCPU-minutes.", "A calculation may also rest on runs that weren't added for it."]}}